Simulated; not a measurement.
{"formula": "RbHgICl2", "space_group": "Pmmn", "property": "band gap", "method": {"name": "HSE06, without phonons or spin–orbit coupling, but for the values that name the coupling", "program": "dft", "known_error": "In our tests on 150 semiconductors to which it gave 1 to 4 eV, HSE06 missed the measured gap by 0.3 eV on average, and was up to about 1 eV too narrow in ionic ones."}, "notes": ["The change that spin–orbit coupling makes to the gap is from HSE06 made self-consistent with it.", "In our tests on 16 gaps under 4 eV, HSE06 with the coupling was 0.2 eV narrower than measured on average, and it can be 1 eV narrower in an ionic crystal."], "caution": "The crystal's structure or ground state is in some doubt; see the notes after the results.", "values": {"band_gap_eV": 3.33, "gap_type": "direct", "valence_top_at": "Γ", "conduction_bottom_at": "Γ", "least_direct_gap_eV": 3.33, "band_gap_with_spin_orbit_eV": 3.15, "least_direct_gap_with_spin_orbit_eV": 3.15}, "structure": {"origin_choice": 2, "cell": {"a": 5.591, "b": 7.222, "c": 7.892}, "sites": [["Rb", "2a", 0.25, 0.25, 0.245], ["Hg", "2b", 0.25, 0.75, 0.4099], ["I", "2b", 0.25, 0.75, 0.0744], ["Cl", "4e", 0.25, 0.5023, 0.6351]], "relaxed_in": "r²SCAN+rVV10", "starting_structure": "a calculated one from the Alexandria database"}, "ground_state": {"method": "r²SCAN+rVV10", "program": "dft", "energy_above_hull_meV_per_atom": 45, "band_gap_eV": 2.62, "band_gap_with_spin_orbit_eV": 2.46, "magnetic_order": "none"}, "notes_on_the_results": {"notes": ["The remaining notes are on the crystal's structure and ground state.", "The crystal's relaxation moved far from the starting structure.", "The crystal's relaxation began in space group P2_1/m with 10 atoms in the primitive cell, and ended within 0.03 Å of the higher symmetry of space group Pmmn."]}, "run_times": {"this_property": ["HSE06 single point with band energies (10 atoms, 36 k-points, bands at 7 k-points): 25 s on 16 vCPUs (Intel Xeon).", "HSE06 single point (10 atoms, 18 k-points): 8 s on 16 vCPUs (Intel Xeon).", "HSE06+SOC single point (10 atoms, 18 k-points): 81 s on 16 vCPUs (Intel Xeon).", "Together these used 30 vCPU-minutes."]}}